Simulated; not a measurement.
{"material": "Si₀.₁₂₅Ge₀.₈₇₅/Al₀.₁₂₅Ga₀.₈₇₅As on Ge(110)", "family": "junctions between semiconductors of different families", "design": {"substrate": "Ge", "face": "110", "first": "Si0.125Ge0.875", "second": "Al0.125Ga0.875As"}, "junction": "Si₀.₁₂₅Ge₀.₈₇₅/Al₀.₁₂₅Ga₀.₈₇₅As on Ge(110)", "substrate": "Ge", "face": "110", "method": "VASP. Each layer is strained to the substrate's lattice and relaxed in r²SCAN+rVV10. Its band edges are HSE06's, plus the shift that spin–orbit coupling gives the valence edge in r²SCAN. A superlattice of the two, relaxed in r²SCAN, lines them up. An alloy's conduction edge is the centre of its lowest unfolded valley. Its valence edge comes from the centre of its cell's three top levels, split again by the standard three-band formula, with its parents' calculated splitting under this strain and the cell's own strength of spin–orbit coupling.", "check_against_measurements": {"summary": "Against 14 measured junctions between families, the barrier for holes missed by 0.38 eV on average and by up to 0.75. Ten have germanium or its tin alloy as one side, six of them from one laboratory, and all ten steps came out too large in size. Only two join a III–V to a II–VI, and both came out about 0.2 eV too small. The other two, with silicon and copper chloride, came out 0.6 eV too small, and silicon-rich layers were left out of these rules after that was seen. Ten were measured on (001), where the offset depends on the interface's make-up, and all were calculated on (110). Barriers for electrons missed by 0.34 on average, their changes were no better than predicting none, and the gaps weren't scored.", "properties": {"barrier for holes": {"bar": "missed, with values 0.38 eV off on average against a bar of 0.34, though its error in a change is 0.17 where predicting no change has 0.49", "least_change_taken_as_resolved": "0.65 eV"}}, "failed": {"barrier for electrons": "an error in a change of 0.34 eV, against a bar of 0.17 and 0.33 for predicting no change"}}, "limits": "The atoms are at rest and the interfaces abrupt. Each layer is taken as coherent and uniform, whether or not it could be grown so. This method's gaps are mostly too small, by up to about 0.3 eV in cubic III–V compounds, 0.5 in cubic II–VI ones and 0.9 in ZnO, so it can close a narrow gap that is really open. Real interfaces between families mix and dope each other, which is left out. Against the centre of the top levels in cells of 256 atoms, in r²SCAN without spin–orbit coupling, an alloy's valence edge was mostly within 0.04 eV, but up to 0.12 too low in alloys of very unlike anions, whose highest, partly localised level lay up to 0.18 above it. The small cell also mixes the valleys, so the conduction edge can lie 0.3 eV above the cell's lowest level, and is then uncertain by about 0.1.", "definition": "A barrier is the step in energy that a carrier meets in passing from the first layer into the second, as the mean of the superlattice's two interfaces. For electrons it is the second layer's conduction edge less the first's, and for holes the first layer's valence edge less the second's.", "barriers_eV": {"HSE06": {"electrons": 0.08, "holes": 0.629}, "HSE06 with spin–orbit coupling": {"electrons": 0.08, "holes": 0.594}}, "alignment_as_calculated": "of type I, with both carriers in the first layer, though its smaller barrier is near enough to zero for the method's error to change the type", "first_layer": {"material": "Si0.125Ge0.875", "cell": "one special quasirandom structure of 32 atoms", "unstrained_a_by_Vegards_law_A": 5.623, "mean_strain_in_plane_percent": 0.48, "strain_along_growth_axis_percent": -0.28, "mean_tensile_stress_in_plane_GPa": 0.9, "mean_bond_lengths_A": {"Ge–Ge": 2.45, "Si–Ge": 2.412, "Si–Si": 2.372}, "band_gap_eV": {"HSE06": 0.837, "HSE06 with spin–orbit coupling": 0.767}, "HSE06_valleys_above_conduction_edge_eV": {"L": [0.02, 0.0, 0.09, 0.09], "Δ": [0.16, 0.16, 0.18], "X": [0.32, 0.29, 0.28], "Γ": [0.31]}, "splitting_of_top_two_valence_bands_from_its_parents_under_this_strain_eV": 0.04, "small_cells_own_highest_level_above_the_valence_edge_eV": 0.006, "structure_before_relaxing": {"cell_A": [[7.99, 0.0, 0.0], [0.0, 11.3, 0.0], [0.0, 0.0, 7.929]], "symbols": ["Si", "Si", "Ge", "Ge", "Ge", "Ge", "Ge", "Si", "Ge", "Ge", "Ge", "Ge", "Ge", "Ge", "Ge", "Si", "Ge", "Ge", "Ge", "Ge", "Ge", "Ge", "Ge", "Ge", "Ge", "Ge", "Ge", "Ge", "Ge", "Ge", "Ge", "Ge"], "positions_A": [[0.0, 0.0, 0.991], [0.0, 1.412, 2.973], [1.998, 2.825, 2.973], [1.998, 4.238, 0.991], [0.0, 0.0, 4.956], [0.0, 1.412, 6.938], [1.998, 2.825, 6.938], [1.998, 4.238, 4.956], [0.0, 5.65, 0.991], [0.0, 7.062, 2.973], [1.998, 8.475, 2.973], [1.998, 9.888, 0.991], [0.0, 5.65, 4.956], [0.0, 7.062, 6.938], [1.998, 8.475, 6.938], [1.998, 9.888, 4.956], [3.995, 0.0, 0.991], [3.995, 1.412, 2.973], [5.993, 2.825, 2.973], [5.993, 4.238, 0.991], [3.995, 0.0, 4.956], [3.995, 1.412, 6.938], [5.993, 2.825, 6.938], [5.993, 4.238, 4.956], [3.995, 5.65, 0.991], [3.995, 7.062, 2.973], [5.993, 8.475, 2.973], [5.993, 9.888, 0.991], [3.995, 5.65, 4.956], [3.995, 7.062, 6.938], [5.993, 8.475, 6.938], [5.993, 9.888, 4.956]]}, "structure_after_relaxing": {"cell_A": [[7.99, 0.0, 0.0], [0.0, 11.3, 0.0], [0.0, 0.0, 7.93]], "symbols": ["Si", "Si", "Ge", "Ge", "Ge", "Ge", "Ge", "Si", "Ge", "Ge", "Ge", "Ge", "Ge", "Ge", "Ge", "Si", "Ge", "Ge", "Ge", "Ge", "Ge", "Ge", "Ge", "Ge", "Ge", "Ge", "Ge", "Ge", "Ge", "Ge", "Ge", "Ge"], "positions_A": [[0.005, 0.026, 1.017], [0.008, 1.393, 2.956], [1.965, 2.816, 2.996], [1.993, 4.234, 0.995], [0.028, -0.003, 4.929], [0.009, 1.393, 6.957], [1.991, 2.84, 6.915], [1.989, 4.227, 4.951], [0.005, 5.654, 0.991], [0.009, 7.066, 2.982], [1.994, 8.502, 2.997], [1.966, 9.92, 0.996], [0.028, 5.624, 4.956], [0.009, 7.066, 6.93], [1.989, 8.508, 6.917], [1.993, 9.896, 4.952], [3.99, 0.004, 0.992], [3.986, 1.416, 2.982], [6.024, 2.786, 2.974], [5.997, 4.233, 0.995], [3.967, -0.025, 4.956], [3.985, 1.416, 6.931], [5.997, 2.809, 6.938], [6.002, 4.227, 4.952], [3.99, 5.648, 0.995], [3.986, 7.071, 2.978], [5.997, 8.472, 2.975], [6.024, 9.919, 0.996], [3.968, 5.618, 4.952], [3.986, 7.072, 6.934], [6.002, 8.478, 6.939], [5.997, 9.896, 4.953]]}}, "second_layer": {"material": "Al0.125Ga0.875As", "cell": "one special quasirandom structure of 32 atoms", "unstrained_a_by_Vegards_law_A": 5.653, "mean_strain_in_plane_percent": -0.05, "strain_along_growth_axis_percent": 0.01, "mean_tensile_stress_in_plane_GPa": -0.1, "mean_bond_lengths_A": {"Al–As": 2.446, "Ga–As": 2.447}, "band_gap_eV": {"HSE06": 1.546, "HSE06 with spin–orbit coupling": 1.44}, "HSE06_valleys_above_conduction_edge_eV": {"Γ": [0.0], "L": [0.31, 0.32, 0.31, 0.31], "Δ": [0.5, 0.49, 0.49], "X": [0.51, 0.51, 0.5]}, "splitting_of_top_two_valence_bands_from_its_parents_under_this_strain_eV": 0.004, "small_cells_own_highest_level_above_the_valence_edge_eV": -0.001, "structure_before_relaxing": {"cell_A": [[7.99, 0.0, 0.0], [0.0, 11.3, 0.0], [0.0, 0.0, 7.997]], "symbols": ["Al", "As", "Ga", "As", "Ga", "As", "Al", "As", "Ga", "As", "Ga", "As", "Ga", "As", "Ga", "As", "Ga", "As", "Ga", "As", "Ga", "As", "Ga", "As", "Ga", "As", "Ga", "As", "Ga", "As", "Ga", "As"], "positions_A": [[0.0, 0.0, 1.0], [0.0, 1.412, 2.999], [1.998, 2.825, 2.999], [1.998, 4.238, 1.0], [0.0, 0.0, 4.998], [0.0, 1.412, 6.997], [1.998, 2.825, 6.997], [1.998, 4.238, 4.998], [0.0, 5.65, 1.0], [0.0, 7.062, 2.999], [1.998, 8.475, 2.999], [1.998, 9.888, 1.0], [0.0, 5.65, 4.998], [0.0, 7.062, 6.997], [1.998, 8.475, 6.997], [1.998, 9.888, 4.998], [3.995, 0.0, 1.0], [3.995, 1.412, 2.999], [5.993, 2.825, 2.999], [5.993, 4.238, 1.0], [3.995, 0.0, 4.998], [3.995, 1.412, 6.997], [5.993, 2.825, 6.997], [5.993, 4.238, 4.998], [3.995, 5.65, 1.0], [3.995, 7.062, 2.999], [5.993, 8.475, 2.999], [5.993, 9.888, 1.0], [3.995, 5.65, 4.998], [3.995, 7.062, 6.997], [5.993, 8.475, 6.997], [5.993, 9.888, 4.998]]}, "structure_after_relaxing": {"cell_A": [[7.99, 0.0, 0.0], [0.0, 11.3, 0.0], [0.0, 0.0, 7.995]], "symbols": ["Al", "As", "Ga", "As", "Ga", "As", "Al", "As", "Ga", "As", "Ga", "As", "Ga", "As", "Ga", "As", "Ga", "As", "Ga", "As", "Ga", "As", "Ga", "As", "Ga", "As", "Ga", "As", "Ga", "As", "Ga", "As"], "positions_A": [[-0.002, 0.0, 0.998], [0.0, 1.413, 2.997], [1.998, 2.83, 3.001], [1.998, 4.237, 0.998], [-0.002, 0.001, 4.996], [0.001, 1.413, 6.997], [1.997, 2.827, 6.994], [1.999, 4.24, 4.999], [-0.0, 5.652, 1.002], [-0.001, 7.064, 2.998], [2.0, 8.474, 2.998], [1.996, 9.888, 0.999], [0.0, 5.652, 4.995], [0.0, 7.062, 6.996], [2.0, 8.473, 6.996], [1.998, 9.887, 4.997], [3.997, -0.005, 1.0], [3.995, 1.412, 2.998], [5.993, 2.826, 3.001], [5.993, 4.237, 1.0], [3.997, -0.001, 4.997], [3.993, 1.412, 6.996], [5.992, 2.824, 6.994], [5.992, 4.239, 4.997], [3.995, 5.652, 1.002], [3.997, 7.063, 2.999], [5.991, 8.474, 2.998], [5.994, 9.886, 1.001], [3.995, 5.652, 4.995], [3.995, 7.06, 6.995], [5.991, 8.473, 6.996], [5.993, 9.885, 4.996]]}}, "superlattice_before_relaxing": {"cell_A": [[7.99, 0.0, 0.0], [0.0, 11.3, 0.0], [0.0, 0.0, 31.851]], "symbols": ["Si", "Si", "Ge", "Ge", "Ge", "Ge", "Ge", "Si", "Ge", "Ge", "Ge", "Ge", "Ge", "Ge", "Ge", "Si", "Ge", "Ge", "Ge", "Ge", "Ge", "Ge", "Ge", "Ge", "Ge", "Ge", "Ge", "Ge", "Ge", "Ge", "Ge", "Ge", "Si", "Si", "Ge", "Ge", "Ge", "Ge", "Ge", "Si", "Ge", "Ge", "Ge", "Ge", "Ge", "Ge", "Ge", "Si", "Ge", "Ge", "Ge", "Ge", "Ge", "Ge", "Ge", "Ge", "Ge", "Ge", "Ge", "Ge", "Ge", "Ge", "Ge", "Ge", "Al", "As", "Ga", "As", "Ga", "As", "Al", "As", "Ga", "As", "Ga", "As", "Ga", "As", "Ga", "As", "Ga", "As", "Ga", "As", "Ga", "As", "Ga", "As", "Ga", "As", "Ga", "As", "Ga", "As", "Ga", "As", "Al", "As", "Ga", "As", "Ga", "As", "Al", "As", "Ga", "As", "Ga", "As", "Ga", "As", "Ga", "As", "Ga", "As", "Ga", "As", "Ga", "As", "Ga", "As", "Ga", "As", "Ga", "As", "Ga", "As", "Ga", "As"], "positions_A": [[0.005, 0.026, 1.017], [0.008, 1.393, 2.956], [1.965, 2.816, 2.996], [1.993, 4.234, 0.995], [0.028, 11.297, 4.929], [0.009, 1.393, 6.957], [1.991, 2.84, 6.915], [1.989, 4.227, 4.951], [0.005, 5.654, 0.991], [0.009, 7.066, 2.982], [1.994, 8.502, 2.997], [1.966, 9.92, 0.996], [0.028, 5.624, 4.956], [0.009, 7.066, 6.93], [1.989, 8.508, 6.917], [1.993, 9.896, 4.952], [3.99, 0.004, 0.992], [3.986, 1.416, 2.982], [6.024, 2.786, 2.974], [5.997, 4.233, 0.995], [3.967, 11.275, 4.956], [3.985, 1.416, 6.931], [5.997, 2.809, 6.938], [6.002, 4.227, 4.952], [3.99, 5.648, 0.995], [3.986, 7.071, 2.978], [5.997, 8.472, 2.975], [6.024, 9.919, 0.996], [3.968, 5.618, 4.952], [3.986, 7.072, 6.934], [6.002, 8.478, 6.939], [5.997, 9.896, 4.953], [0.005, 0.026, 8.947], [0.008, 1.393, 10.886], [1.965, 2.816, 10.926], [1.993, 4.234, 8.925], [0.028, 11.297, 12.859], [0.009, 1.393, 14.887], [1.991, 2.84, 14.845], [1.989, 4.227, 12.881], [0.005, 5.654, 8.921], [0.009, 7.066, 10.912], [1.994, 8.502, 10.927], [1.966, 9.92, 8.926], [0.028, 5.624, 12.886], [0.009, 7.066, 14.86], [1.989, 8.508, 14.847], [1.993, 9.896, 12.882], [3.99, 0.004, 8.922], [3.986, 1.416, 10.912], [6.024, 2.786, 10.904], [5.997, 4.233, 8.925], [3.967, 11.275, 12.886], [3.985, 1.416, 14.861], [5.997, 2.809, 14.868], [6.002, 4.227, 12.882], [3.99, 5.648, 8.925], [3.986, 7.071, 10.908], [5.997, 8.472, 10.905], [6.024, 9.919, 8.926], [3.968, 5.618, 12.882], [3.986, 7.072, 14.864], [6.002, 8.478, 14.869], [5.997, 9.896, 12.883], [7.988, 0.0, 16.858], [0.0, 1.413, 18.856], [1.998, 2.83, 18.861], [1.998, 4.237, 16.858], [7.989, 0.001, 20.856], [0.001, 1.413, 22.857], [1.997, 2.827, 22.854], [1.999, 4.24, 20.859], [7.99, 5.652, 16.862], [7.989, 7.064, 18.858], [2.0, 8.474, 18.858], [1.996, 9.888, 16.859], [0.0, 5.652, 20.855], [0.0, 7.062, 22.856], [2.0, 8.473, 22.856], [1.998, 9.887, 20.857], [3.997, 11.295, 16.86], [3.995, 1.412, 18.858], [5.993, 2.826, 18.861], [5.993, 4.237, 16.86], [3.997, 11.299, 20.857], [3.993, 1.412, 22.856], [5.992, 2.824, 22.854], [5.992, 4.239, 20.857], [3.995, 5.652, 16.862], [3.997, 7.063, 18.859], [5.991, 8.474, 18.858], [5.994, 9.886, 16.861], [3.995, 5.652, 20.855], [3.995, 7.06, 22.855], [5.991, 8.473, 22.856], [5.993, 9.885, 20.856], [7.988, 0.0, 24.853], [0.0, 1.413, 26.852], [1.998, 2.83, 26.856], [1.998, 4.237, 24.853], [7.989, 0.001, 28.851], [0.001, 1.413, 30.852], [1.997, 2.827, 30.849], [1.999, 4.24, 28.854], [7.99, 5.652, 24.857], [7.989, 7.064, 26.854], [2.0, 8.474, 26.853], [1.996, 9.888, 24.854], [0.0, 5.652, 28.85], [0.0, 7.062, 30.851], [2.0, 8.473, 30.851], [1.998, 9.887, 28.852], [3.997, 11.295, 24.855], [3.995, 1.412, 26.854], [5.993, 2.826, 26.856], [5.993, 4.237, 24.855], [3.997, 11.299, 28.852], [3.993, 1.412, 30.852], [5.992, 2.824, 30.849], [5.992, 4.239, 28.853], [3.995, 5.652, 24.857], [3.997, 7.063, 26.855], [5.991, 8.474, 26.854], [5.994, 9.886, 24.856], [3.995, 5.652, 28.85], [3.995, 7.06, 30.85], [5.991, 8.473, 30.851], [5.993, 9.885, 28.851]]}, "superlattice_after_relaxing": {"cell_A": [[7.99, 0.0, 0.0], [0.0, 11.3, 0.0], [0.0, 0.0, 31.851]], "symbols": ["Si", "Si", "Ge", "Ge", "Ge", "Ge", "Ge", "Si", "Ge", "Ge", "Ge", "Ge", "Ge", "Ge", "Ge", "Si", "Ge", "Ge", "Ge", "Ge", "Ge", "Ge", "Ge", "Ge", "Ge", "Ge", "Ge", "Ge", "Ge", "Ge", "Ge", "Ge", "Si", "Si", "Ge", "Ge", "Ge", "Ge", "Ge", "Si", "Ge", "Ge", "Ge", "Ge", "Ge", "Ge", "Ge", "Si", "Ge", "Ge", "Ge", "Ge", "Ge", "Ge", "Ge", "Ge", "Ge", "Ge", "Ge", "Ge", "Ge", "Ge", "Ge", "Ge", "Al", "As", "Ga", "As", "Ga", "As", "Al", "As", "Ga", "As", "Ga", "As", "Ga", "As", "Ga", "As", "Ga", "As", "Ga", "As", "Ga", "As", "Ga", "As", "Ga", "As", "Ga", "As", "Ga", "As", "Ga", "As", "Al", "As", "Ga", "As", "Ga", "As", "Al", "As", "Ga", "As", "Ga", "As", "Ga", "As", "Ga", "As", "Ga", "As", "Ga", "As", "Ga", "As", "Ga", "As", "Ga", "As", "Ga", "As", "Ga", "As", "Ga", "As"], "positions_A": [[0.002, 0.059, 1.044], [0.012, 1.476, 2.948], [1.963, 2.905, 3.003], [1.993, 4.254, 0.962], [0.029, 11.369, 4.916], [0.009, 1.464, 6.944], [1.991, 2.913, 6.92], [1.989, 4.299, 4.959], [0.007, 5.676, 1.019], [0.009, 7.15, 2.971], [1.993, 8.587, 3.005], [1.956, 9.951, 0.974], [0.028, 5.695, 4.942], [0.01, 7.137, 6.919], [1.989, 8.581, 6.921], [1.992, 9.969, 4.96], [3.993, 0.021, 1.02], [3.983, 1.502, 2.968], [6.026, 2.865, 2.977], [5.997, 4.266, 0.972], [3.966, 11.347, 4.941], [3.984, 1.488, 6.919], [5.998, 2.88, 6.941], [6.001, 4.298, 4.956], [3.987, 5.668, 1.032], [3.986, 7.157, 2.969], [5.997, 8.554, 2.981], [6.034, 9.953, 0.976], [3.967, 5.689, 4.938], [3.986, 7.143, 6.922], [6.002, 8.55, 6.944], [5.998, 9.97, 4.96], [0.006, 0.099, 8.931], [0.009, 1.464, 10.863], [1.964, 2.885, 10.934], [1.994, 4.304, 8.932], [0.029, 11.386, 12.835], [0.014, 1.432, 14.881], [1.994, 2.869, 14.807], [1.992, 4.311, 12.881], [0.006, 5.726, 8.913], [0.01, 7.138, 10.905], [1.993, 8.575, 10.935], [1.965, 9.992, 8.931], [0.029, 5.705, 12.882], [0.012, 7.087, 14.896], [1.996, 8.519, 14.804], [1.991, 9.982, 12.887], [3.99, 0.075, 8.912], [3.986, 1.486, 10.903], [6.025, 2.856, 10.911], [5.997, 4.304, 8.93], [3.967, 11.357, 12.883], [3.984, 1.442, 14.895], [5.998, 2.833, 14.831], [6.0, 4.311, 12.885], [3.99, 5.72, 8.914], [3.986, 7.146, 10.894], [5.998, 8.546, 10.913], [6.026, 9.992, 8.931], [3.967, 5.696, 12.861], [3.983, 7.083, 14.878], [5.994, 8.483, 14.826], [6.0, 9.982, 12.891], [7.993, -0.042, 16.853], [-0.002, 1.334, 18.875], [2.0, 2.743, 18.856], [1.998, 4.196, 16.875], [7.989, -0.068, 20.874], [0.002, 1.344, 22.874], [1.996, 2.757, 22.849], [1.998, 4.167, 20.851], [7.993, 5.629, 16.841], [7.988, 6.983, 18.879], [2.0, 8.386, 18.864], [2.004, 9.838, 16.88], [0.0, 5.581, 20.872], [0.0, 6.995, 22.866], [1.999, 8.408, 22.855], [1.998, 9.818, 20.853], [3.993, 11.28, 16.838], [3.997, 1.332, 18.878], [5.991, 2.748, 18.863], [5.993, 4.195, 16.876], [3.997, 11.23, 20.873], [3.992, 1.345, 22.867], [5.992, 2.755, 22.854], [5.993, 4.168, 20.857], [3.993, 5.631, 16.833], [3.998, 6.979, 18.878], [5.99, 8.392, 18.867], [5.987, 9.838, 16.879], [3.995, 5.58, 20.872], [3.995, 6.994, 22.867], [5.992, 8.407, 22.856], [5.993, 9.818, 20.857], [7.989, -0.067, 24.87], [0.0, 1.344, 26.875], [1.998, 2.762, 26.843], [1.997, 4.169, 24.844], [7.987, -0.089, 28.867], [-0.007, 1.345, 30.875], [1.995, 2.777, 30.854], [1.997, 4.162, 28.84], [7.99, 5.584, 24.861], [7.99, 6.994, 26.856], [1.999, 8.404, 26.844], [1.995, 9.821, 24.851], [-0.002, 5.572, 28.847], [-0.002, 7.027, 30.824], [1.99, 8.466, 30.89], [1.999, 9.807, 28.841], [3.996, 11.228, 24.86], [3.995, 1.345, 26.855], [5.992, 2.759, 26.846], [5.993, 4.17, 24.849], [3.998, 11.215, 28.842], [4.002, 1.368, 30.819], [5.994, 2.805, 30.88], [5.993, 4.16, 28.841], [3.995, 5.582, 24.863], [3.995, 6.991, 26.863], [5.991, 8.402, 26.842], [5.995, 9.82, 24.851], [3.997, 5.578, 28.862], [3.996, 7.038, 30.845], [6.0, 8.472, 30.888], [5.991, 9.804, 28.835]]}, "run_times": ["r²SCAN+rVV10 relaxation of a strained layer in VASP, 2 runs (32 atoms): 840 to 2,198 s each on 16 vCPUs (AMD EPYC, Intel Xeon).", "r²SCAN and HSE06 levels of a strained layer in VASP, 2 runs (32 atoms): 1,643 to 4,660 s each on 16 vCPUs (AMD EPYC, Intel Xeon).", "r²SCAN levels of a strained layer, without and with spin–orbit coupling, in VASP, 2 runs (32 atoms): 550 to 1,088 s each on 16 vCPUs (AMD EPYC).", "r²SCAN relaxation of the superlattice in VASP (128 atoms): 1,939 s on 60 vCPUs (AMD EPYC)."]}